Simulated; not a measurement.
{"subject": "Diffusion of one Bi adatom on Os(0001)", "series": ["Adatoms on Os(0001), in which the adatom changes", "Bi adatoms on metals' close-packed faces, in which the substrate's metal changes"], "substrate": "The cell has Os₆₄ and one adatom, in 10.92 × 10.92 Å at 60°, and is 22.0 Å high. It was cut from the hcp crystal (a = 2.731 Å in r²SCAN+rVV10, and r²SCAN+rVV10's c/a of 1.578), with close-packed rows along x, and its lowest 32 atoms are held. The clean slab was relaxed in each semilocal method, also from one random shake, which found nothing lower by over 0.02 eV. No other reconstruction was tried, whatever the real face does.", "method": {"r²SCAN+rVV10": "Plane-wave PAW in the DFT code, with a cutoff of 570 eV (the middle of a smooth one), 3 × 3 k-points centred on Γ, Gaussian smearing of 0.15 eV extrapolated to zero, and a dipole correction. Sites and saddles were run without spin, unless a test of each found a lower magnetic state. Each site and saddle is converged to 0.03 eV/Å on DFT's own forces, and each saddle's DFT curvature along its path is negative or nearly zero, unless a doubt says otherwise. Forces had an SCF tolerance of 1e-6 eV an atom, which is looser than the default. Each energy had the default, and the program's search for lower electronic states.", "PBEsol": "Converged in the same way at its own lattice constant (-0.1%), with a cutoff of 420 eV. Its points began at r²SCAN+rVV10's, and it had no search of its own for other sites or paths.", "RPBE": "Converged in the same way at its own lattice constant (+1.2%), with a cutoff of 420 eV. Its points began at r²SCAN+rVV10's, and it had no search of its own for other sites or paths.", "search": "The learned potential PET-MAD-S v1.6.0, corrected to this case's 18 r²SCAN+rVV10 points, proposed the structures. From 6 unlike places it found 2 sites and traced 2 paths between sites, and 4 exchanges with one surface atom, of which DFT followed the lowest if it came within about 0.6 eV of the hops. Every energy here is DFT's, but which sites a saddle joins, and the stability of each point in other directions, rest on that corrected potential. An exchange that DFT didn't follow can still end far below the adatom's lowest site.", "left_out": "The energies have no zero-point or thermal part, and no spin–orbit coupling. The cell is neutral, and the surface has no defects but those named."}, "known_errors": ["Against 87 measured barriers on flat faces, mostly of metals, r²SCAN+rVV10's median error is 26% (0.08 eV), more often too high than too low, which misses our mark of 20%. Between cases that share an adatom or a substrate and differ by over 0.1 eV, it has the right order in 169 of 186 pairs, with a mean error of 47% of the mean difference. The measurements have errors too, and those of different laboratories sometimes differ severalfold. On the 67 that all three have, the median errors are 25% in r²SCAN+rVV10, 26% in PBEsol and 19% in RPBE.", "Against 26 measured adsorption energies of metal atoms, nearly all on metals, r²SCAN+rVV10's median error is 26% (0.53 eV; always guessing the measured median gives 15%), and it binds too strongly in 21. That misses our mark of 10%.", "A harder search from other starts, begun on another potential, was made for 24 random cases of this sort. It changed none of 31 barriers by over 0.03 eV, and 2 more had a value in only one of the searches. Rearranged structures are only met by chance, and it met one over 0.1 eV below the usual search's lowest in 1 of those cases. In one its lowest site was 1.6 eV (20%) higher.", "In 15 random cases on flat metals, two more layers with a finer k-mesh and more vacuum changed barriers by a mean of 0.01 eV (2% of their mean size) and at most 0.03 eV, and adsorption energies by a mean of 0.04 eV (1% or less of their mean size) and at most 0.14 eV. In 1 case the larger cell gave no barrier. In one more the two cells' lowest sites were unlike structures, 2.8 eV apart.", "In 11 random cases on flat metals, a wider cell changed barriers by a mean of 0.01 eV (3% of their mean size) and at most 0.07 eV, and adsorption energies by a mean of 0.04 eV (1% of their mean size) and at most 0.11 eV. In one more the two cells' lowest sites were unlike structures, 1.1 eV apart."], "meanings": "An adsorption energy is from the clean slab and the free atom, and is negative where the atom binds. A barrier for hopping is the highest saddle on the lowest route that was found from the adatom's lowest site to a copy of it, less that site's energy. A structure counts as rearranged, and not as a site, if an atom of the slab has left its place, or if the adatom lies over 2 Å below where it would touch the slab from above (by covalent radii).", "energies_eV": {"barrier for hopping, in the easiest direction": {"r²SCAN+rVV10": 0.165, "PBEsol": 0.146, "RPBE": 0.135}, "adsorption energy": {"r²SCAN+rVV10": -4.402, "PBEsol": -4.65, "RPBE": -3.708}}, "agreement_between_methods": ["The barrier for hopping spans 0.030 eV among these 3 methods, or 20% of their mean size.", "The adsorption energy spans 0.942 eV among these 3 methods, or 22% of their mean size.", "They agree on the sign of each energy that more than one of them gives."], "rates_per_second": {"about": "At 25, 100, 250 and 400 °C, for crossing one copy of that saddle from the site that its barrier counts from, by transition-state theory with no tunnelling or recrossing. Every method takes r²SCAN+rVV10's prefactors, which treat the adatom alone, on a held slab, as a quantum harmonic oscillator. The prefactors haven't been checked against measurements, and an error of 0.1 eV in a barrier changes a rate 49-fold at 25 °C and 5.6-fold at 400 °C.", "hopping, in the easiest direction": {"prefactor": "1.2e12, 1.2e12, 1.2e12, 1.2e12 (from vibrations of 1.6, 1.6 and 4.0 THz at the site, and 2.1 and 4.1 THz across the saddle)", "note": "The barrier is under 3 kT from 250 °C in RPBE, and from 400 °C in r²SCAN+rVV10 and PBEsol. The motion is then no longer by separate hops, and the rate is only a scale.", "r²SCAN+rVV10": "2.0e9, 7.1e9, 3.1e10, 7.0e10", "PBEsol": "4.1e9, 1.3e10, 4.7e10, 9.8e10", "RPBE": "6.3e9, 1.8e10, 6.0e10, 1.2e11", "fastest_over_slowest": "3.2, 2.5, 1.9, 1.7"}}, "routes_in_r²SCAN+rVV10": {"barrier for hopping, in the easiest direction": "Routes of this height span the whole plane. On the corrected potential one of them has 2 moves, of 1.6 and 1.6 Å, and advances by (-1.4, -2.4) Å."}, "sites_and_saddles_in_r²SCAN+rVV10": {"lowest site": {"place": "an hcp hollow (above an atom of the second layer)", "nearest_neighbours_A": "3 Os at 2.77", "height_over_the_clean_slab's_outermost_atom_A": 2.26, "most_displaced_atom_of_the_slab": "Os, by 0.08 Å", "adatom's_Bader_charge_e": 0.37, "adatom's_Hirshfeld_moment_muB": 0.0, "change_in_the_work_function_eV": -0.48, "atoms_around_the_adatom_A": "Bi 0.00 0.00 0.00; Os 1.43 -0.83 -2.23; Os 0.00 1.65 -2.23; Os -1.43 -0.83 -2.23; Os 2.75 1.59 -2.27; Os -2.75 1.59 -2.27; Os 0.00 -3.18 -2.27"}, "saddle of the hop": {"energy_over_the_lowest_site_eV": 0.165, "place": "a bridge", "nearest_neighbours_A": "2 Os at 2.70", "height_over_the_clean_slab's_outermost_atom_A": 2.31, "most_displaced_atom_of_the_slab": "Os, by 0.06 Å", "adatom's_Bader_charge_e": 0.36, "adatom's_Hirshfeld_moment_muB": 0.0, "change_in_the_work_function_eV": -0.51, "adatom's_rough_share_of_the_motion_along_the_path": 0.98, "atoms_around_the_adatom_A": "Bi 0.00 0.00 0.00; Os 0.74 1.21 -2.30; Os -0.68 -1.25 -2.30; Os -2.00 1.15 -2.28; Os 2.10 -1.22 -2.27; Os -0.64 3.54 -2.31; Os -3.39 -1.21 -2.31"}, "other site 1": {"energy_over_the_lowest_site_eV": 0.05, "place": "an fcc hollow (above no atom of the second layer)", "nearest_neighbours_A": "3 Os at 2.78", "height_over_the_clean_slab's_outermost_atom_A": 2.3, "most_displaced_atom_of_the_slab": "Os, by 0.03 Å", "adatom's_Bader_charge_e": 0.36, "adatom's_Hirshfeld_moment_muB": 0.0, "change_in_the_work_function_eV": -0.46, "atoms_around_the_adatom_A": "Bi 0.00 0.00 0.00; Os -1.38 0.80 -2.28; Os 1.38 0.80 -2.28; Os 0.00 -1.59 -2.28; Os 0.00 3.18 -2.30; Os 2.75 -1.59 -2.30; Os -2.75 -1.59 -2.30"}}, "clean_surface": {"work_function_eV": {"r²SCAN+rVV10": 5.48, "PBEsol": 5.47, "RPBE": 5.2}, "top_layer's_d_band_centre_from_the_Fermi_level_eV": {"r²SCAN+rVV10": {"Os": -1.7}}}, "free_atom": {"moment_muB": {"r²SCAN+rVV10": 3.0, "PBEsol": 3.0, "RPBE": 3.0}}, "run_times": ["r²SCAN+rVV10 relaxation of a bulk metal in the DFT code (2 atoms): 18 s on 8 vCPUs (AMD EPYC).", "r²SCAN+rVV10 relaxation of a clean slab (64 atoms): 483 s on 16 vCPUs (AMD EPYC).", "search for sites and paths on the learned potential PET-MAD-S v1.6.0 (65 atoms): 128 s on 8 vCPUs (Intel Xeon).", "r²SCAN+rVV10 single points that steer the search in the DFT code, 2 runs (65 atoms): 10 to 17 s each on one H100.", "search for sites and paths on the learned potential PET-MAD-S v1.6.0, corrected to the DFT points so far, 2 runs (65 atoms): 116 to 214 s each on 8 vCPUs (Intel Xeon).", "r²SCAN+rVV10 points that settle a minimum, and its search for lower states, in the DFT code, 2 runs (65 atoms): 56 s each on one H100.", "r²SCAN+rVV10 points that settle a saddle, and its search for lower states, in the DFT code (65 atoms): 53 s on one H100.", "r²SCAN+rVV10 single point of a clean slab, with the search for lower states, in the DFT code (64 atoms): 1,715 s on 16 vCPUs (Intel Xeon).", "r²SCAN+rVV10 states of a free atom in the DFT code (1 atoms): 66 s on 8 vCPUs (AMD EPYC).", "r²SCAN+rVV10 single points for the adatom's vibrations in the DFT code, 2 runs (65 atoms): 24 to 30 s each on one H100.", "PBEsol relaxation of a bulk metal in the DFT code (2 atoms): 9 s on 8 vCPUs (AMD EPYC).", "PBEsol relaxation of a clean slab, 2 runs (64 atoms): 23 to 319 s each on 16 vCPUs (AMD EPYC).", "PBEsol single point of a clean slab, with the search for lower states, in the DFT code (64 atoms): 318 s on 16 vCPUs (AMD EPYC).", "PBEsol states of a free atom in the DFT code (1 atoms): 13 s on 8 vCPUs (AMD EPYC).", "PBEsol points that settle a minimum, and its search for lower states, in the DFT code, 2 runs (65 atoms): 28 to 35 s each on one H100.", "PBEsol points that settle a saddle, and its search for lower states, in the DFT code (65 atoms): 37 s on one H100.", "RPBE relaxation of a bulk metal in the DFT code (2 atoms): 9 s on 8 vCPUs (AMD EPYC).", "RPBE relaxation of a clean slab, 2 runs (64 atoms): 32 to 323 s each on 16 vCPUs (AMD EPYC).", "RPBE single point of a clean slab, with the search for lower states, in the DFT code (64 atoms): 361 s on 16 vCPUs (AMD EPYC).", "RPBE states of a free atom in the DFT code (1 atoms): 14 s on 8 vCPUs (AMD EPYC).", "RPBE points that settle a minimum, and its search for lower states, in the DFT code, 2 runs (65 atoms): 30 to 35 s each on one H100.", "RPBE points that settle a saddle, and its search for lower states, in the DFT code (65 atoms): 34 s on one H100."]}